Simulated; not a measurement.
{"formula": "Mg17InAl11", "space_group": "Cm", "property": "electric field gradients and quadrupole couplings", "method": {"name": "r²SCAN", "program": "dft", "known_error": "In our tests on 74 crystals, 83 quadrupole couplings of various elements lay typically 10% from the measured ones, and within 25% four times in five, though small ones can be far off."}, "notes": ["The gradients are for atoms at rest. Vzz is the tensor's principal value of largest size. A coupling is the size of eQVzz/h, for the isotope's tabulated quadrupole moment Q (Stone, IAEA, INDC(NDS)-0833, 2021). A site's number counts its element's sites in the structure's order.", "Spin–orbit coupling is left out, which can move the gradients at and beside In. In our tests it moved some heavy elements' by next to nothing, and Bi's in Bi₂Se₃ by over half."], "caution": "Some of these results are doubtful; see the notes after them.", "values": {"sites": {"Mg1": {"Vzz_1e21_V_per_m2": 0.16, "asymmetry": 0.69, "isotope": "25Mg", "quadrupole_coupling_size_MHz": 0.753, "highest_NQR_line_MHz": 0.21}, "Mg2": {"Vzz_1e21_V_per_m2": 0.1, "asymmetry": 0.25, "isotope": "25Mg", "quadrupole_coupling_size_MHz": 0.498, "highest_NQR_line_MHz": 0.148}, "Mg3": {"Vzz_1e21_V_per_m2": 0.32, "asymmetry": 0.82, "isotope": "25Mg", "quadrupole_coupling_size_MHz": 1.56, "highest_NQR_line_MHz": 0.426}, "Mg4": {"Vzz_1e21_V_per_m2": 0.24, "asymmetry": 0.0, "isotope": "25Mg", "quadrupole_coupling_size_MHz": 1.18, "highest_NQR_line_MHz": 0.353}, "Mg5": {"Vzz_1e21_V_per_m2": 0.45, "asymmetry": 0.85, "isotope": "25Mg", "quadrupole_coupling_size_MHz": 2.17, "highest_NQR_line_MHz": 0.588}, "Mg6": {"Vzz_1e21_V_per_m2": 0.5, "asymmetry": 0.97, "isotope": "25Mg", "quadrupole_coupling_size_MHz": 2.41, "highest_NQR_line_MHz": 0.642}, "Mg7": {"Vzz_1e21_V_per_m2": 0.54, "asymmetry": 0.84, "isotope": "25Mg", "quadrupole_coupling_size_MHz": 2.61, "highest_NQR_line_MHz": 0.71}, "Mg8": {"Vzz_1e21_V_per_m2": 0.46, "asymmetry": 0.73, "isotope": "25Mg", "quadrupole_coupling_size_MHz": 2.24, "highest_NQR_line_MHz": 0.619}, "Mg9": {"Vzz_1e21_V_per_m2": 0.15, "asymmetry": 0.41, "isotope": "25Mg", "quadrupole_coupling_size_MHz": 0.717, "highest_NQR_line_MHz": 0.209}, "Mg10": {"Vzz_1e21_V_per_m2": 0.42, "asymmetry": 0.84, "isotope": "25Mg", "quadrupole_coupling_size_MHz": 2.04, "highest_NQR_line_MHz": 0.554}, "Mg11": {"Vzz_1e21_V_per_m2": 0.46, "asymmetry": 0.73, "isotope": "25Mg", "quadrupole_coupling_size_MHz": 2.2, "highest_NQR_line_MHz": 0.607}, "In": {"Vzz_1e21_V_per_m2": -2.07, "asymmetry": 0.68, "isotope": "115In", "quadrupole_coupling_size_MHz": 38.7, "highest_NQR_line_MHz": 6.19}, "Al1": {"Vzz_1e21_V_per_m2": 0.55, "asymmetry": 0.74, "Vzz_axis": "towards a neighbouring In", "isotope": "27Al", "quadrupole_coupling_size_MHz": 1.95, "highest_NQR_line_MHz": 0.538}, "Al2": {"Vzz_1e21_V_per_m2": -0.29, "asymmetry": 0.31, "Vzz_axis": "at 47° to its shortest bond (to Al)", "isotope": "27Al", "quadrupole_coupling_size_MHz": 1.02, "highest_NQR_line_MHz": 0.301}, "Al3": {"Vzz_1e21_V_per_m2": 0.24, "asymmetry": 0.82, "Vzz_axis": "at 65° to its shortest bond (to Al)", "isotope": "27Al", "quadrupole_coupling_size_MHz": 0.852, "highest_NQR_line_MHz": 0.232}, "Al4": {"Vzz_1e21_V_per_m2": -0.22, "asymmetry": 0.08, "Vzz_axis": "at 58° to its shortest bond (to Al)", "isotope": "27Al", "quadrupole_coupling_size_MHz": 0.764, "highest_NQR_line_MHz": 0.229}, "Al5": {"Vzz_1e21_V_per_m2": 0.56, "asymmetry": 0.59, "Vzz_axis": "towards a neighbouring In", "isotope": "27Al", "quadrupole_coupling_size_MHz": 1.98, "highest_NQR_line_MHz": 0.559}, "Al6": {"Vzz_1e21_V_per_m2": -0.31, "asymmetry": 0.46, "Vzz_axis": "towards a neighbouring Mg", "isotope": "27Al", "quadrupole_coupling_size_MHz": 1.08, "highest_NQR_line_MHz": 0.312}}}, "structure": {"cell": {"a": 10.503, "b": 14.84, "c": 9.106, "beta": 125.19}, "sites": [["Mg", "2a", 0, 0, 0], ["Mg", "2a", 0.0071, 0, 0.3475], ["Mg", "2a", 0.3121, 0, 0.0591], ["Mg", "2a", 0.3477, 0, 0.6865], ["Mg", "2a", 0.6066, 0, 0.6318], ["Mg", "4b", 0.019, 0.3019, 0.6626], ["Mg", "4b", 0.043, 0.3538, 0.3468], ["Mg", "4b", 0.2019, 0.1998, 0.0297], ["Mg", "4b", 0.3349, 0.3255, 0.3499], ["Mg", "4b", 0.3463, 0.3416, 0.7422], ["Mg", "4b", 0.4441, 0.1597, 0.9438], ["In", "2a", 0.6318, 0, 0.1683], ["Al", "2a", 0.8268, 0, 0.5422], ["Al", "4b", 0.0018, 0.1832, 0.1603], ["Al", "4b", 0.0996, 0.0934, 0.7136], ["Al", "4b", 0.1885, 0.183, 0.5306], ["Al", "4b", 0.2313, 0.4063, 0.9754], ["Al", "4b", 0.2797, 0.0907, 0.3446]], "relaxed_in": "r²SCAN", "starting_structure": "a calculated one from the Materials Project"}, "ground_state": {"method": "r²SCAN", "program": "dft", "energy_above_hull_meV_per_atom": 9, "magnetic_order": "none"}, "notes_on_the_results": {"notes": ["At Al1, a coarser mesh of k-points changes the gradient by 5%.", "At Al2, a coarser mesh of k-points changes the gradient by 7%.", "At Al3, a coarser mesh of k-points changes the gradient by 17%.", "At Al4, a coarser mesh of k-points changes the gradient by 13%.", "At Al6, a coarser mesh of k-points changes the gradient by 15%.", "By Löwdin's projections, Al1's p orbital along the axis of Vzz holds 0.90 electrons, and the two across it 1.07 each on average; Al5's p orbital along the axis of Vzz holds 0.94 electrons, and the two across it 1.06 each on average; Al6's p orbital along the axis of Vzz holds 1.11 electrons, and the two across it 0.98 each on average. These counts move charge from anions to cations, so they compare only between sites with like neighbours, and to about 0.03 electron. In our tests an imbalance of under 0.2 electron followed the gradient poorly.", "At Mg1, Mg2, Mg3, Mg4, Mg5, Mg6, Mg7, Mg8, Mg9, Mg10, Mg11 and In, a coarser mesh of k-points may change the gradient by up to a quarter, or by 0.04 × 10²¹ V/m² where it is small.", "Where the asymmetry is near 1, Vzz's sign and axis say little."]}, "run_times": {"this_property": ["r²SCAN single point with electric field gradients, 2 runs (29 atoms): 27 s (96 k-points) and 37 s (192 k-points) on 16 vCPUs (AMD EPYC).", "r²SCAN single point (29 atoms, 180 k-points): 62 s on 16 vCPUs (AMD EPYC).", "Together these used 34 vCPU-minutes."]}}